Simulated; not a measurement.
{"formula": "VCr5Si2", "space_group": "P-4m2", "property": "magnetic ground state among collinear orders", "method": {"name": "r²SCAN", "program": "dft", "known_error": "On metals of V to Ni other than oxides and halides in our tests, it told rightly whether a magnet has a net moment or is an antiferromagnet in 82 of 96, made strong magnets' net moments 14% too large on average, and gave moments to 13 of 22 that have no magnetic order. Its competing phases and elements may have used any of our builds. Put on one zero, their energies agreed within 0.13 meV per atom in nine of ten, but about one magnetic run in fifty ended in another state."}, "notes": ["The moments are spins alone, and a site's is that within a sphere whose radius is about 0.4 of its atom's shortest bond.", "A label such as Cr2 counts that element's sites, in the structure's order.", "r²SCAN puts the magnetic metals Cr, Fe and Co too low in energy beside many of their compounds, so one that has been made can seem unstable, most of all where that element is among its competing phases.", "Plain r²SCAN's moments in the antiferromagnetic metals that we tested were about right where the measured ones are large, but 1 to 2 μB too high where those are about 2 μB or less. Plain r²SCAN also gives moments, small or large, to many metals that have no magnetic order."], "caution": "Some of these results are doubtful; see the notes after them.", "structure": {"cell": {"a": 4.527, "c": 4.516}, "sites": [["V", "1a", 0, 0, 0], ["Cr", "1d", 0, 0, 0.5], ["Cr", "4k", 0.2515, 0.5, 0.2487], ["Si", "2g", 0, 0.5, 0.7464]], "relaxed_in": "r²SCAN", "starting_structure": "a calculated one from the Open Quantum Materials Database"}, "values": {"magnetic_order": "antiferromagnetic", "kind_of_order_is_decided_in_this_method": true, "net_moment_μB_per_formula_unit": 0.0, "site_moments_μB": {"Cr2": [0.89, -0.89]}, "list_of_orders": [{"order": "the ground state's order (spins opposed in all of the Cr2–Cr2 pairs at 2.24 Å)", "energy_meV_per_magnetic_atom": -4.5}, {"order": "no moments", "energy_meV_per_magnetic_atom": 0}]}, "ground_state": {"method": "r²SCAN", "program": "dft", "energy_above_hull_meV_per_atom": 10}, "notes_on_the_results": {"notes": ["By their coarse meshes of k-points, the list's energies can be several meV off.", "Spins are opposed in all of the Cr2–Cr2 pairs at 2.25 Å and in all at 2.28 Å. The spins form alternating (110) layers, 1.6 Å apart. DFT often gives a metal weak moments that the real one lacks, so this one's may not be real.", "This is the lowest state found from 18 collinear starts. The list's distances and energies, per magnetic atom, are from rougher runs with fewer k-points, on the structure relaxed from parallel spins. With the two compared states relaxed and with the full k-points, this state lies 4.9 meV per magnetic atom below the state without moments. The atoms that count as magnetic here are 4/5 of the Cr."]}}